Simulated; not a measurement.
{"fragment": "cyclo[C(CH3)CH2CH2CHCH]", "formula": "C6H9", "face": "Ru(0001)", "about": "Part of a network of reactions for the thermal atomic layer deposition of Ru on itself. The slab was cut from the crystal at rev-vdW-DF2's lattice (a = 2.711, c = 4.276 Å), and is 6.4 Å thick, with its lowest 50% of atoms held. In rev-vdW-DF2's tests of this slab with Cl, CO and an adatom, a finer k-mesh than the energies' moved an energy of adsorption by up to 0.01 eV (0.5%), a wider cell (where the site was the same) by 0.01 eV (0.6%), and more held layers by 0.07 eV (3.3%), where the percentages are of those energies' mean size.", "method": "Plane-wave PAW DFT. rev-vdW-DF2 made the structures and vibrations, from starts that learned potentials proposed, and r²SCAN+rVV10, optB88-vdW and RPBE are single points on those structures. optB88-vdW is close kin to rev-vdW-DF2, so their agreement shows little, and RPBE has no dispersion, so it binds large fragments too weakly. A star marks what is adsorbed. Each fragment is alone in its cell on a clean face, where a film that grows is crowded and rough. Energies are electronic, with no zero-point energy unless they say so. The slab is Ru64, with its lowest 32 atoms held, in a cell of 1.02 nm² by 25 Å, with a dipole correction. Its k-mesh is 2×2 shifted for structures and 3×3 shifted for energies, which are extrapolated from a Gaussian smearing of 0.2 eV. Each energy had a search for lower electronic states. rev-vdW-DF2's also tested for a magnet, and the other methods have spin only where it found one. Free molecules and solids were relaxed in rev-vdW-DF2 too, in cells and meshes of their own, and each method has one cutoff for them and the slab. Atoms count as bonded within 1.22 times the sum of their covalent radii plus 0.1 Å, and hollows of different stacking aren't told apart. Wavenumbers are with the slab held still, so by the reduced mass the stretch of a bond to one of its atoms is too low, by up to about half where that atom is much the lighter.", "search": "The learned potential PET-MAD relaxed 112 starts, which were made by docking it at random sites. It then tried 96 changes to the lowest. Another learned potential relaxed 144 more starts. DFT relaxed 5 of the proposed structures.", "known_errors": ["Against 9 binding energies of H, O and small molecules on Ru, Rh and Ir, derived from measurements, the mean absolute error was 0.33 eV (29% of the mean size) in rev-vdW-DF2, 0.49 (43%) in r²SCAN+rVV10, 0.33 (29%) in optB88-vdW and 0.29 (25%) in RPBE. In rev-vdW-DF2, all of them were too strong. RPBE's error is mostly that of NH₃ and two alkanes, which it binds too weakly or not at all. In rev-vdW-DF2, 7 differences between them of over 0.2 eV (0.61 on average) were 25% off, and 100% had the right sign. So rev-vdW-DF2 missed our pass mark (0.2 eV and 25%, with differences under 50% off and 85% right in sign). Trends between faces are barely tested. No measured case had a halogen, a precursor or a large ligand, or was on Mo or a compound.", "A random 75 early fragments were searched again, about three times as hard and from another seed. In rev-vdW-DF2 that found a state over 0.1 eV lower (3% of a mean formation energy) in 6 of them, by at most 0.8 eV. The larger ones among them had had about 50 to 65 starts on PET-MAD, where later ones have 112."], "first_starts_that_became_something_else_on_PET-MAD": {"cyclo[C(CH3)CCHCH2CH2]* + H*": 1}, "formation_energy_eV": {"reaction": "6 CH4(g) → cyclo[C(CH3)CH2CH2CHCH]* + 7.5 H2(g)", "rev-vdW-DF2": 3.91, "r²SCAN+rVV10": 4.31, "optB88-vdW": 4.03, "RPBE": 6.36, "range": "2.45 eV, 53% of their mean size (0.40 eV without RPBE)", "signs": "agree"}, "in_rev-vdW-DF2": {"bonded": "C to 1 Ru (×2); C to 3 Ru; H to 1 Ru", "bonds_to_the_slab_Å": {"C5–Ru(s)": [2.18], "C6–Ru(s)": [2.37, 2.45, 2.52], "C8–Ru(s)": [2.14], "H12–Ru(s)": [1.98]}, "own_bonds_Å": {"C1–C5": 1.51, "C5–C6": 1.46, "C6–C8": 1.47, "C8–C10": 1.53, "C10–H12": 1.14, "C5–C13": 1.53, "C10–C13": 1.54}, "bader_charge_e": -0.33, "bader_charges_e": {"C1": 0.02, "C5": -0.1, "C6": -0.2, "C8": -0.13, "C10": 0.02, "C13": 0.04}, "work_function_eV": {"clean": 5.3, "with_it": 4.29}, "d_band_centre_of_the_bonded_atoms_when_clean_eV": -1.46, "largest_move_of_a_slab_atom_Å": 0.08, "wavenumbers_cm-1": "76 97 113 195 209 260 282 288 358 432 523 574 687 747 811 822 874 888 941 952 974 999 1025 1056 1094 1157 1162 1200 1242 1263 1314 1338 1373 1415 1424 1437 2424 2637 2750 2871 2882 2954 2960 2968 3027", "poses_and_their_eV_above_it_on_the_structures_mesh": [["C to 1 Ru (×2); C to 3 Ru; H to 1 Ru", 0.0], ["C to 1 Ru (×2); C to 3 Ru; H to 1 Ru", 0.05], ["C to 1 Ru (×2); C to 2 Ru; H to 1 Ru", 0.05], ["C to 1 Ru (×2); C to 3 Ru; H to 1 Ru", 0.09]], "structure_Å": "C1 0.00 0.00 2.79; H2 0.80 0.56 2.25; H3 -0.91 0.62 2.77; H4 0.34 -0.06 3.85; C5 -0.23 -1.38 2.23; C6 0.91 -2.22 1.89; H7 1.95 -1.81 2.05; C8 0.64 -3.64 2.14; H9 1.41 -4.22 2.66; C10 -0.79 -3.71 2.67; H11 -0.89 -4.42 3.52; H12 -1.56 -4.16 1.95; C13 -1.19 -2.27 3.03; H14 -2.25 -2.05 2.86; H15 -0.99 -2.09 4.11; Ru(s) -0.42 -1.50 0.07; Ru(s) 0.92 -3.92 0.03; Ru(s) 2.34 -1.54 0.02; Ru(s) -1.78 -3.90 0.00"}, "run_times": ["a search for a fragment's poses with the learned potential PET-MAD (79 atoms): 451 s on 16 vCPUs (AMD EPYC).", "relaxations with a learned potential, and not DFT (79 atoms): 20 s on one shared H100.", "rev-vdW-DF2 relaxation of a slab, 6 runs (64 to 79 atoms): 29 to 228 s each on 16 vCPUs (AMD EPYC, Intel Xeon).", "rev-vdW-DF2 single point on a slab, with a search for lower electronic states, 3 runs (64 to 79 atoms): 18 to 319 s each on 16 vCPUs (AMD EPYC).", "r²SCAN+rVV10 single point on a slab, with a search for lower electronic states, 2 runs (64 to 79 atoms): 115 to 219 s each on 16 vCPUs (AMD EPYC, Intel Xeon).", "optB88-vdW single point on a slab, with a search for lower electronic states, 2 runs (64 to 79 atoms): 35 to 102 s each on 16 vCPUs (AMD EPYC, Intel Xeon).", "RPBE single point on a slab, with a search for lower electronic states, 2 runs (64 to 79 atoms): 31 to 69 s each on 16 vCPUs (AMD EPYC, Intel Xeon).", "rev-vdW-DF2 force constants of an adsorbate by finite differences in the DFT code, 3 runs (79 atoms): 491 to 597 s each on 16 vCPUs (AMD EPYC, Intel Xeon)."]}